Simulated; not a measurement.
{"formula": "LiP", "space_group": "P2_1/c", "property": "effective masses", "method": {"name": "r²SCAN without spin–orbit coupling or phonons, as the bare bands' conductivity masses, averaged over each edge's carriers at 300 K", "program": "The DFT code and BoltzTraP2 26.3.1", "known_error": "In our tests against HSE06 with spin–orbit coupling, r²SCAN's mean masses were 8% off for the electrons of 12 semiconductors and 13% off for the holes of nine, which were mostly too light."}, "notes": ["A carrier's mass is the harmonic mean over directions.", "The distance to the next band is the least at one k-point, among the states within 0.1 eV of the edge.", "Coordinates of k are in the reciprocal axes of the conventional cell.", "The remaining notes are on the crystal's structure and ground state.", "The gap in r²SCAN is typically 20 to 30% too narrow, by our tests."], "structure": {"cell": {"a": 5.602, "b": 4.948, "c": 10.236, "beta": 117.98}, "sites": [["Li", "4e", 0.2159, 0.1132, 0.329], ["Li", "4e", 0.2266, 0.6587, 0.5308], ["P", "4e", 0.3059, 0.157, 0.6127], ["P", "4e", 0.3167, 0.6057, 0.2923]], "relaxed_in": "r²SCAN", "starting_structure": "a measured one from the Crystallography Open Database"}, "values": {"electron_mass_mₑ": 0.53, "electron_masses_by_direction_mₑ": {"along b": 0.39, "at 22° from the normal to the bc plane": 0.4, "along [10−1]": 1.6}, "electron_density_of_states_mass_mₑ": 0.61, "effective_density_of_conduction_states_at_300_K_per_cm3": 1.2e+19, "conduction_bottom_at": "Γ", "distance_to_the_next_conduction_band_eV": 0.18, "hole_mass_mₑ": 0.59, "hole_masses_by_direction_mₑ": {"at 6° from c": 0.37, "along b": 0.47, "at 6° from the normal to the bc plane": 3.8}, "hole_density_of_states_mass_mₑ": 1.7, "effective_density_of_valence_states_at_300_K_per_cm3": 5.4e+19, "valence_top_at": "near k = (0.45, 0.38, 0.03)", "distance_to_the_next_valence_band_eV": 0.24}, "ground_state": {"method": "r²SCAN", "program": "dft", "energy_above_hull_meV_per_atom": 0, "magnetic_order": "none"}, "run_times": {"this_property": ["r²SCAN single point with band energies, 6 runs (16 atoms, 36 k-points): from 6 s (bands at 67 k-points) to 12 s (bands at 320 k-points) on 16 vCPUs (AMD EPYC), summing to 55 s.", "r²SCAN single point with band energies (16 atoms, 36 k-points, bands at 1 k-point): 7 s on 4 vCPUs (AMD EPYC).", "BoltzTraP2, band interpolation and Boltzmann transport (16 atoms, 4 bands, 646 irreducible k-points): 27 s on 4 vCPUs (AMD EPYC).", "Together these used 17 vCPU-minutes."]}}